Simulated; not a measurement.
{"formula": "ZnTaO3F", "space_group": "P-1", "property": "Seebeck coefficient against doping and temperature", "of": {"carriers": "electrons"}, "method": {"name": "Boltzmann equation at a constant relaxation time, on r²SCAN's bands with spin–orbit coupling", "program": "The DFT code and BoltzTraP2 26.3.1", "known_error": "In our only tests with gaps over 1 eV in r²SCAN, on three oxides and TiCoSb, whose gaps reach 2.2 eV, it fell short of all 14 measured coefficients, typically by a third."}, "notes": ["BoltzTraP2 interpolated the bands from 392 k-points that symmetry leaves distinct, and misses further points near the edges by about 1 meV.", "Each mass is that of one parabolic band with as many electrons and the same conductivity or Seebeck coefficient.", "While one sign of carrier conducts, the coefficient depends on how the relaxation time changes with energy, and not on its length. The second set of values has scattering in proportion to the density of states, which in doped crystals missed measurements by more, nearly always falling short, and sometimes had the wrong sign.", "Doping only moves the Fermi level in the static crystal's bands, which is crude at 10²¹ per cm³. Phonon drag and polarons are left out, and whether the crystal can be so doped or so heated isn't calculated.", "The remaining notes are on the crystal's structure and ground state.", "In a wide-gap oxide of Ti, V, Nb, Ta, Mo or W, the gap in r²SCAN is typically 0 to 15% below the measured edge of absorption, by our tests."], "caution": "Some of these results are doubtful; see the notes after them.", "structure": {"cell": {"a": 3.788, "b": 6.655, "c": 6.503, "alpha": 69.05, "beta": 88.51, "gamma": 87.3}, "sites": [["Zn", "2i", 0.1253, 0.3488, 0.2076], ["Ta", "2i", 0.2494, 0.1603, 0.7856], ["O", "2i", 0.212, 0.384, 0.9021], ["O", "2i", 0.2431, 0.3097, 0.4955], ["O", "2i", 0.2504, 0.9191, 0.1417], ["F", "2i", 0.2679, 0.8665, 0.739]], "relaxed_in": "r²SCAN", "starting_structure": "a calculated one from the Open Quantum Materials Database"}, "values": {"net_doping_per_cm3": [1e+18, 1e+19, 1e+20, 1e+21], "seebeck_coefficient_microvolt_per_K": {"300 K": [-645, -447, -253, -85], "600 K": [-726, -528, -331, -144], "900 K": [-775, -577, -379, -188]}, "seebeck_coefficient_with_scattering_by_density_of_states_microvolt_per_K": {"300 K": [-587, -389, -201, -61], "600 K": [-678, -480, -284, -102], "900 K": [-727, -529, -331, -141]}, "seebeck_coefficient_by_axis_microvolt_per_K": {"best conducting": {"300 K": [-649, -451, -257, -90], "600 K": [-732, -534, -337, -151], "900 K": [-781, -583, -385, -194]}, "second": {"300 K": [-641, -443, -249, -74], "600 K": [-709, -511, -313, -117], "900 K": [-744, -546, -348, -150]}, "third": {"300 K": [-594, -396, -198, -13], "600 K": [-672, -474, -278, -119], "900 K": [-768, -571, -377, -218]}}, "conductivity_over_relaxation_time_1e18_per_ohm_m_s": {"300 K": [0.012, 0.12, 1.2, 10], "600 K": [0.01, 0.1, 1.0, 8.9], "900 K": [0.0084, 0.084, 0.83, 7.5]}, "conductivity_over_relaxation_time_by_axis_1e18_per_ohm_m_s": {"best conducting": {"300 K": [0.028, 0.28, 2.7, 25], "600 K": [0.024, 0.24, 2.4, 22], "900 K": [0.02, 0.2, 2.0, 19]}, "second": {"300 K": [0.0074, 0.074, 0.72, 5.9], "600 K": [0.0057, 0.057, 0.56, 4.5], "900 K": [0.0042, 0.042, 0.41, 3.4]}, "third": {"300 K": [0.0017, 0.017, 0.15, 0.6], "600 K": [0.00089, 0.0088, 0.083, 0.51], "900 K": [0.00062, 0.0062, 0.061, 0.5]}}, "fermi_level_above_the_conduction_band_bottom_eV": {"300 K": [-0.13, -0.07, 0.0, 0.1], "600 K": [-0.32, -0.2, -0.08, 0.07], "900 K": [-0.53, -0.35, -0.17, 0.03]}, "conductivity_mass_in_electron_masses": {"300 K": [2.3, 2.3, 2.3, 2.7], "600 K": [2.8, 2.8, 2.8, 3.2], "900 K": [3.4, 3.4, 3.4, 3.7]}, "seebeck_mass_in_electron_masses": {"300 K": [3.2, 3.2, 3.2, 3.0], "600 K": [3.0, 3.0, 3.0, 2.9], "900 K": [2.9, 2.9, 2.9, 2.9]}, "highest_power_factor_over_relaxation_time_1e10_W_per_m_K2_s": {"300 K": 9.8, "600 K": 19, "900 K": 27}, "doping_at_that_power_factor_per_cm3": {"300 K": 4e+20, "600 K": 7e+20, "900 K": 1e+21}, "seebeck_coefficient_at_that_power_factor_microvolt_per_K": {"300 K": -153, "600 K": -170, "900 K": -188}, "gap_of_these_bands_eV": 4.72}, "ground_state": {"method": "r²SCAN", "program": "dft", "energy_above_hull_meV_per_atom": 33, "magnetic_order": "none"}, "notes_on_the_results": {"notes": ["The bands have a gap of 4.72 eV, against a gap of 4.74 eV without spin–orbit coupling.", "Within 0.3 eV of their bottom, the conduction bands have minima at the zone-boundary point k = (0, 0.5, 0.5) (one valley) and at Γ (one valley, 0.22 eV higher). Here k is in the reciprocal axes of the conventional cell. Valleys with a barrier of under 15 meV between them count as one.", "The values without an axis are for grains of all orientations side by side. In so low a symmetry the axes are the conductivity's principal ones, which are found anew at each doping and temperature. It can conduct under 5% as well along the third as it does at best, so the coefficient there is of little use.", "The highest power factor is sought among the dopings of 10¹⁷ to 10²¹ per cm³ that give the coefficient the carriers' own sign, and leave the Fermi level within 0.5 eV of the gap. At 900 K it is still rising at one of those limits."]}, "run_times": {"this_property": ["r²SCAN+SOC single point with band energies, 2 runs (12 atoms, 54 k-points): 38 s (bands at 126 k-points) and 72 s (bands at 306 k-points) on 16 vCPUs (Intel Xeon).", "BoltzTraP2, band interpolation and Boltzmann transport (12 atoms, 12 bands, 392 irreducible k-points): 5 s on 4 vCPUs (AMD EPYC).", "BoltzTraP2, band interpolation and search for valleys (12 atoms, 12 bands, 392 irreducible k-points): 3 s on 4 vCPUs (AMD EPYC).", "Together these used 30 vCPU-minutes."]}}